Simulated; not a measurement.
{"formula": "BaHfGe2O7", "space_group": "C2", "property": "refractive index and optical absorption", "method": {"name": "r²SCAN by independent particles, moved to HSE06's gap, without excitons, local fields, phonons or spin–orbit coupling", "program": "dft", "known_error": "In our tests on 54 crystals with direct gaps over 1.2 eV, it missed the refractive index measured below the gap by 3% on average, while Abbe numbers were about a quarter too high, and absorption near the edge was often only half the measured."}, "notes": ["The remaining notes are on the crystal's structure and ground state.", "The gap in r²SCAN is typically 20 to 30% too narrow, by our tests."], "structure": {"cell": {"a": 7.376, "b": 8.92, "c": 4.867, "beta": 99.07}, "sites": [["Ba", "2a", 0, 0, 0], ["Hf", "2a", 0, 0.5867, 0], ["Ge", "4c", 0.2142, 0.2646, 0.4328], ["O", "2b", 0, 0.1857, 0.5], ["O", "4c", 0.1346, 0.7647, 0.2578], ["O", "4c", 0.1658, 0.4292, 0.2378], ["O", "4c", 0.2045, 0.6263, 0.7727]], "relaxed_in": "r²SCAN", "starting_structure": "a calculated one from the Alexandria database"}, "values": {"refractive_index_at_long_wavelengths": 1.81, "electronic_permittivity": 3.29, "refractive_index_at_589_nm": 1.84, "refractive_index_at_589_nm_by_polarisation": {"at 20° from c": 1.81, "along b": 1.84, "at 29° from a": 1.86}, "birefringence_at_long_wavelengths": 0.044, "birefringence_at_589_nm": 0.046, "abbe_number": 49, "onset_of_direct_absorption_at_1_per_μm_eV": 5.8, "onset_above_band_gap_eV": 0.31, "onset_of_direct_absorption_at_10_per_μm_eV": 6.66, "direct_absorption_at_589_nm_per_μm": 0, "efficiency_of_an_ideal_solar_cell_0.5_μm_thick_by_direct_absorption_percent": 0.0}, "ground_state": {"method": "r²SCAN", "program": "dft", "energy_above_hull_meV_per_atom": 49, "magnetic_order": "none"}, "notes_on_the_results": {"notes": ["Every transition is moved up by 1.15 eV, which makes the least direct gap 5.56 eV, as in HSE06. The band gap in HSE06 is 5.49 eV, and without phonons nothing is absorbed between the two.", "The transition across r²SCAN's least direct gap, at Γ, is weak: its Kane energy 2|p|²/m is 0.86 eV, as a mean over polarisations. The first transition at that point whose mean Kane energy is 1 eV or more lies 0.64 eV higher.", "Some polarisation reaches 1 per μm at 5.60 eV, and at 6.04 eV all of them do, a spread of 0.45 eV. The first polarisation lies at 30° from c and the last along b, 90° apart.", "Up to 13 eV, the mean ε₂, smoothed, has peaks of 4.7 at 8.3 eV and 3.4 at 11.3 eV.", "The onsets share the error of HSE06's gap. In our tests on crystals other than halides to which it gave 4 to 6 eV, HSE06 missed 14 measured band gaps by 0.4 eV on average, nearly always too narrow, and 28 edges of absorption by as much, either way."]}, "run_times": {"this_property": ["HSE06 single point with band energies (11 atoms, 36 k-points, bands at 4 k-points): 26 s on 16 vCPUs (AMD EPYC).", "r²SCAN single point with independent-particle optics, 2 runs (11 atoms, 120 k-points): 33 s (1 k-point for the optics, 30 empty bands) and 6.2 min (45 empty bands) on 4 vCPUs (AMD EPYC).", "Together these used 34 vCPU-minutes."]}}